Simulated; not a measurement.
{"step": "Cu(CF3C(O)CC(CF3)O)* → Cu* + CF3C(O)CC(CF3)O*", "face": "θ-CuAl₂(001)", "about": "Part of a network of reactions for the thermal atomic layer deposition of CuAl2 on itself. The slab was cut from the crystal at rev-vdW-DF2's lattice (a = 6.044, c = 4.870 Å), and is 7.1 Å thick, with its lowest 55% of atoms held and Al outermost. In rev-vdW-DF2 it had the lowest surface energy of 29 endings of 9 low-index faces that aren't polar, each in its smallest cell, at chemical potentials midway between those of the film's equilibria with its two neighbouring solids. In rev-vdW-DF2's tests of this slab with Cl, CO and an adatom, a finer k-mesh than the energies' moved an energy of adsorption by up to 0.07 eV (5.8%), a wider cell (where the site was the same) by 0.02 eV (1.8%), and more held layers by 0.10 eV (8.0%), where the percentages are of those energies' mean size. The film is taken to be this form of the crystal, though it may grow in another, or be amorphous.", "method": "Plane-wave PAW DFT in our DFT code. rev-vdW-DF2 made the structures and vibrations, from starts that learned potentials proposed, and r²SCAN+rVV10, optB88-vdW and RPBE are single points on those structures. optB88-vdW is close kin to rev-vdW-DF2, so their agreement shows little, and RPBE has no dispersion, so it binds large fragments too weakly. A star marks what is adsorbed. Each fragment is alone in its cell on a clean face, where a film that grows is crowded and rough. Energies are electronic, with no zero-point energy unless they say so. The slab is Al80Cu30, with its lowest 60 atoms held, in a cell of 1.83 nm² by 25 Å, with a dipole correction. Its k-mesh is 2×2 shifted for structures and 3×3 for energies, which are extrapolated from a Gaussian smearing of 0.2 eV. Each energy had a search for lower electronic states. rev-vdW-DF2's also tested for a magnet, and the other methods have spin only where it found one. Wavenumbers are with the slab held still, so by the reduced mass the stretch of a bond to one of its atoms is too low, by up to about half where that atom is much the lighter. Reactants and products are each at their lowest found, and apart, from runs that aren't among those timed here. Atoms count as bonded within 1.22 times the sum of their covalent radii plus 0.1 Å, and hollows of different stacking aren't told apart.", "search": "The learned potential PET-MAD began 32 scans, and refined the lowest, which it also tried at 24 other places. Another learned potential climbed from 32 copies of the lowest tops. DFT tried 3 of the lowest paths, and a lower one may exist. Moves between sites and conformers are taken to be faster than the step. One calculator jumped between all these structures, which is the likely cause of any warning on its trajectory's energy.", "known_errors": ["Against 15 barriers of small molecules on Ru, Rh, Ir and NiAl, derived from measurements (three are those of functionals that match molecular beams, one of them RPBE), the mean absolute error was 0.41 eV (46% of the mean size) in rev-vdW-DF2, 0.50 (55%) in r²SCAN+rVV10, 0.35 (39%) in optB88-vdW and 0.16 (18%) in RPBE. On average rev-vdW-DF2 put the 7 from the gas 0.56 eV (77%) too low, the 5 splittings on the surface 0.29 eV (31%) too low and the 3 recombinations 0.28 eV (22%) too high. In rev-vdW-DF2, 29 differences between them of over 0.2 eV (0.87 on average) were 58% off, and 86% had the right sign. So rev-vdW-DF2 missed our pass mark (0.2 eV and 25%, with differences under 50% off and 85% right in sign). RPBE met it. Trends between faces are barely tested. No measured case had a halogen, a precursor or a large ligand, or was on Mo or a silicide.", "In all 26 whole reactions that were checked against tabulated enthalpies (of metal halides, carbonyls and RuO₄), all four methods put the way from the gaseous precursor to the film too far uphill, by a mean 1.6 to 1.9 eV a molecule (47% to 57% of the mean size). Their spread doesn't show this error, and how it's shared among the steps is unknown.", "A random 162 steps were searched again on PET-MAD alone, about three times as hard and from another seed. In rev-vdW-DF2 its top was over 0.1 eV lower (about 14% of a typical barrier) in 24, and that much higher in 11. Only 10 of the lower ones were converged saddles that lead to the products, and those were at most 0.5 eV lower.", "As a test of the program alone, VASP made r²SCAN+rVV10 single points on the same structures for 1099 steps of smaller fragments without spin. Its barriers differed from our DFT code's by a mean 0.004 eV (0.6% of their mean size), and by at most 0.03."], "outcome": "The top is a saddle that was converged on DFT's forces, with a negative curvature along its mode. DFT relaxations from its two sides gave the structures before and after it. Those could stop at 0.05 eV/Å, so either may be a shelf and no true minimum.", "top_above_the_reactants_eV": {"rev-vdW-DF2": 0.48, "r²SCAN+rVV10": 0.5, "optB88-vdW": 0.45, "RPBE": 0.6, "range": "0.15 eV, 30% of their mean size (0.05 eV without RPBE)"}, "reaction_energy_eV": {"rev-vdW-DF2": -0.29, "r²SCAN+rVV10": -0.35, "optB88-vdW": -0.38, "RPBE": -0.19, "range": "0.19 eV, 63% of their mean size (0.09 eV without RPBE)", "signs": "agree"}, "rates": {"about": "By transition-state theory, at kT/h over the highest in free energy of the top and the two sides, with no tunnelling, diffusion or count of equivalent paths. Where two fragments meet, a constant is per site, and is to be multiplied by both coverages. The adsorbate's atoms vibrate harmonically on a rigid slab, with imaginary modes and those under 50 cm⁻¹ raised to that, which understates the entropy of what is loosely bound.", "°C": [200, 300, 400], "forward": {"rev-vdW-DF2_zero_point_change_to_the_top_eV": -0.01, "rev-vdW-DF2_prefactor_over_the_top_at_300_°C_per_s": "2.6e+12", "log10_rate_constant_per_s": {"rev-vdW-DF2": [7.4, 8.3, 8.9], "r²SCAN+rVV10": [7.1, 8.1, 8.7], "optB88-vdW": [7.7, 8.5, 9.1], "RPBE": [6.1, 7.2, 8.0], "range": [1.6, 1.3, 1.1], "range_without_RPBE": [0.6, 0.4, 0.4]}}, "backward": {"rev-vdW-DF2_zero_point_change_to_the_top_eV": -0.02, "rev-vdW-DF2_prefactor_over_the_top_at_300_°C_per_s": "3.7e+12", "log10_rate_constant_per_s": {"rev-vdW-DF2": [4.6, 6.0, 7.0], "r²SCAN+rVV10": [3.7, 5.2, 6.4], "optB88-vdW": [3.9, 5.4, 6.5], "RPBE": [4.4, 5.8, 6.9], "range": [0.9, 0.8, 0.6], "range_without_RPBE": [0.9, 0.8, 0.6]}}}, "in_rev-vdW-DF2": {"apart": {"Cu(CF3C(O)CC(CF3)O)*": "Cu to 4 Al and 1 Cu; O to 2 Al; C to 1 Al; O to 1 Al", "Cu*": "Cu to 4 Al and 2 Cu", "CF3C(O)CC(CF3)O*": "O to 1 Al; C to 1 Al; C to 2 Al; O to 2 Al"}, "along_the_path": {"before": {"eV_against_the_top_on_the_structures_mesh": -0.07, "parting_Cu1–C4_Å": 2.06, "bonded": "Cu to 3 Al; O to 1 Al; C to 1 Al; C to 2 Al; O to 2 Al"}, "top": {"eV_against_the_top_on_the_structures_mesh": 0.0, "parting_Cu1–C4_Å": 2.34, "bonded": "Cu to 2 Al and 1 Cu; O to 1 Al; C to 1 Al; C to 2 Al; O to 2 Al"}, "after": {"eV_against_the_top_on_the_structures_mesh": -0.41, "parting_Cu1–C4_Å": 3.76, "bonded": "Cu to 4 Al and 1 Cu; O to 1 Al; C to 1 Al; C to 2 Al; O to 2 Al"}}, "at_the_top": {"bonds_to_the_slab_Å": {"Cu1–Al(s)": [2.37, 2.41], "Cu1–Cu(s)": [2.51], "O2–Al(s)": [1.8], "C4–Al(s)": [2.09], "C5–Al(s)": [2.17, 2.43], "O6–Al(s)": [1.8, 1.94]}, "own_bonds_Å": {"O2–C3": 1.33, "Cu1–C4": 2.34, "C3–C4": 1.37, "C4–C5": 1.51, "C5–O6": 1.5, "C5–C7": 1.52, "C7–F8": 1.35, "C7–F9": 1.38, "C7–F10": 1.35, "C3–C11": 1.53, "C11–F12": 1.35, "C11–F13": 1.34, "C11–F14": 1.38}, "bader_charge_e": -3.48, "bader_charges_e": {"Cu1": -0.31, "O2": -1.33, "C3": 0.63, "C4": -0.58, "C5": -0.12, "O6": -1.41, "C7": 1.7, "F8": -0.63, "F9": -0.65, "F10": -0.62, "C11": 1.72, "F12": -0.62, "F13": -0.63, "F14": -0.64}, "work_function_eV": {"clean": 4.06, "with_it": 4.7}, "d_band_centre_of_the_bonded_atoms_when_clean_eV": -3.83, "largest_move_of_a_slab_atom_Å": 0.57, "wavenumbers_cm-1": "1i 36 41 59 64 79 105 123 131 153 156 196 199 217 260 287 326 340 385 461 486 498 506 521 540 590 658 666 691 702 751 815 866 970 1007 1040 1105 1130 1156 1200 1238 1490", "structure_Å": "Cu1 0.00 0.00 1.41; O2 2.33 2.21 1.93; C3 1.17 2.62 2.42; C4 -0.05 2.29 1.89; C5 -1.35 3.07 1.90; O6 -2.22 2.17 1.08; C7 -2.15 3.34 3.16; F8 -1.71 4.43 3.83; F9 -3.47 3.60 2.83; F10 -2.18 2.30 4.03; C11 1.35 3.61 3.57; F12 0.60 3.30 4.65; F13 2.63 3.69 3.98; F14 0.99 4.88 3.17; Cu(s) -0.56 -0.56 -0.98; Al(s) 1.88 -0.68 0.07; Al(s) -0.69 1.75 -0.03; Al(s) 2.57 1.98 0.16; Al(s) -1.05 4.66 0.45; Al(s) -3.66 2.68 0.12"}}, "notes": ["Whatever has over nine atoms other than H is in a wider cell than the rest. Each energy is taken against its own cell's clean slab."], "doubts": ["Some of these results are doubtful; see the notes after them."], "notes_on_the_results": {"doubts": ["Cu* moves distant atoms of the slab by up to 0.63 Å, so its energy may include a change of the face itself."]}, "run_times": ["a search for a fragment's poses with the learned potential PET-MAD (124 atoms): 1,792 s on 16 vCPUs (Intel Xeon).", "a search for a step's saddles with the learned potential PET-MAD (124 atoms): 3,778 s on 16 vCPUs (AMD EPYC).", "rev-vdW-DF2 search for a saddle and its ends in our DFT code, with the learned potential PET-MAD choosing the steps (124 atoms): 1,886 s on 16 vCPUs (AMD EPYC).", "rev-vdW-DF2 relaxation of a slab in our DFT code (110 atoms): 31 s on 16 vCPUs (AMD EPYC).", "rev-vdW-DF2 single point on a slab in our DFT code, with a search for lower electronic states, 3 runs (110 to 124 atoms): 31 to 474 s each on 16 vCPUs (AMD EPYC).", "r²SCAN+rVV10 single point on a slab in our DFT code, with a search for lower electronic states, 2 runs (110 to 124 atoms): 165 to 274 s each on 16 vCPUs (AMD EPYC).", "optB88-vdW single point on a slab in our DFT code, with a search for lower electronic states, 2 runs (110 to 124 atoms): 66 to 166 s each on 16 vCPUs (AMD EPYC, Intel Xeon).", "RPBE single point on a slab in our DFT code, with a search for lower electronic states, 2 runs (110 to 124 atoms): 41 to 96 s each on 16 vCPUs (AMD EPYC).", "searches for saddles and their ends with a learned potential, and not DFT (124 atoms): 24 s on one shared H100.", "rev-vdW-DF2 force constants of an adsorbate by finite differences in our DFT code, 3 runs (124 atoms): 737 to 996 s each on 16 vCPUs (AMD EPYC)."]}